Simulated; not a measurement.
{"material": "amorphous Be₀.₈Hf₀.₂O₁.₂ on GaN", "family": "amorphous insulators on GaN and silicon carbide", "design": {"channel": "GaN", "host": "Be", "guest": "Hf", "share": 0.2, "nitrogen": 0}, "what": "one cell of amorphous Be₀.₈Hf₀.₂O₁.₂", "formula": "Be48Hf12O72", "method": "Quenched from the melt with the learned potential PET-MAD, which also gave the vibrations, and relaxed with its cell in r²SCAN (our DFT code). The gap with vibrations is from one snapshot, so its difference from the gap at rest is noisy. A gap is at Γ. It passes over one filled level for every 20 anions, and up to as many empty ones that are spread over fewer than ten atoms. The optical permittivity is from r²SCAN in VASP.", "check_against_measurements": {"summary": "Barriers for holes were compared with 18 photoemission values from three groups, mostly of simple oxides on GaN. A change of insulator within one group's values was 0.63 eV off, against 1.03 eV for predicting no change, but among the metal oxides alone it was hardly better than predicting no change. Barriers for electrons failed the same check (1.6 eV off, no better than no change), and oxynitrides, the interface's own dipole and the other properties are unchecked.", "properties": {"barrier for holes": {"bar": "missed, with an error in a change of 0.63 eV, where 0.5 was allowed and predicting no change gives 1.03", "least_change_taken_as_resolved": "0.65 eV"}}, "failed": {"barrier for electrons": "an error in a change of 1.63 eV, against a bar of 0.50 and 1.60 for predicting no change"}}, "known_limit": "Against 12 measured cases on GaN and SiC, ten of this method's conduction edges were within about 0.8 eV, as often high as low. MgO's was about 3 eV too low, and that of an oxide of Al and Ti 1.5 eV too high. So a change in the barrier for electrons between insulators was no better than predicting none.", "caveats": ["By our own rule, a cell is partly crystallised if its cations' strongest Bragg peak is over half a perfect crystal's. Glassy ones have 0.15 to 0.4 of it, and some lie between.", "The hybrid's gaps of these glasses can miss those of real films by about 2 eV either way. Silica's is 9.9 eV against a measured 8.9 (Afanas'ev and Stesmans, 2000), and MgO's barriers on GaN are 2.3 eV for holes and 0.1 for electrons, against a measured 1.2 and 2.8 (Supardan and colleagues, 2019)."], "quench_ps": 15.0, "partly_crystallised": false, "density_g_cm3": 4.851, "optical_permittivity_zz": 3.152, "gap_ev": {"r2scan": 5.398, "hse06": 6.545, "dielectric_dependent_pbe0": 7.967, "dielectric_dependent_pbe0_with_vibrations": 7.265}, "cations": {"Be": {"anions_around": 3.646, "median_bond_angstrom": 1.605}, "Hf": {"anions_around": 7.083, "median_bond_angstrom": 2.143}}, "largest_force_left_ev_angstrom": 0.03, "structure_from_learned_potential": {"lattice_angstrom": [[10.894, 0.0, 0.0], [0.0, 10.894, 0.0], [0.0, 0.0, 10.894]], "sites_fractional": [["O", 0.5791, 0.7769, 0.098], ["Be", 0.3492, 0.0556, 0.0909], ["Be", 0.9324, 0.6978, 0.5148], ["Hf", 0.8669, 0.8723, 0.2979], ["O", 0.4296, 0.4131, 0.4762], ["O", 0.9136, 0.0875, 0.3006], ["O", 0.2305, 0.446, 0.0258], ["O", 0.1023, 0.4207, 0.2434], ["Be", 0.3017, 0.8745, 0.6202], ["O", 0.8, 0.1488, 0.5069], ["Be", 0.4117, 0.4229, 0.3351], ["O", 0.6526, 0.9207, 0.2594], ["O", 0.7738, 0.1117, 0.1095], ["Be", 0.227, 0.0487, 0.7404], ["O", 0.4613, 0.8324, 0.8731], ["O", 0.9887, 0.802, 0.429], ["Hf", 0.0313, 0.5531, 0.6878], ["Hf", 0.0332, 0.238, 0.5546], ["Be", 0.9399, 0.9228, 0.0066], ["O", 0.7502, 0.9137, 0.4609], ["O", 0.0116, 0.3542, 0.7113], ["O", 0.3734, 0.0775, 0.3], ["Be", 0.0879, 0.5248, 0.9845], ["O", 0.9775, 0.1313, 0.7103], ["O", 0.2046, 0.1911, 0.7327], ["Be", 0.494, 0.0497, 0.5961], ["O", 0.8489, 0.5121, 0.7411], ["O", 0.6121, 0.0524, 0.6866], ["Be", 0.0424, 0.0851, 0.9383], ["Be", 0.3784, 0.9365, 0.3639], ["Be", 0.5242, 0.579, 0.3012], ["Be", 0.3064, 0.6098, 0.7043], ["O", 0.6521, 0.1336, 0.9063], ["Hf", 0.5072, 0.0261, 0.8395], ["Be", 0.5166, 0.5463, 0.8683], ["O", 0.2113, 0.5345, 0.6347], ["Be", 0.9281, 0.3129, 0.9884], ["Be", 0.7946, 0.5849, 0.2135], ["O", 0.2486, 0.9405, 0.0845], ["Be", 0.3562, 0.5221, 0.9807], ["O", 0.0256, 0.0388, 0.0779], ["O", 0.8264, 0.7091, 0.2663], ["Be", 0.6672, 0.664, 0.4645], ["Be", 0.6555, 0.3559, 0.3443], ["Be", 0.5959, 0.4485, 0.1164], ["O", 0.3819, 0.5795, 0.3135], ["O", 0.3781, 0.5917, 0.8364], ["Hf", 0.7855, 0.1074, 0.7759], ["O", 0.1614, 0.9434, 0.6518], ["Be", 0.8074, 0.0157, 0.5373], ["O", 0.6694, 0.9143, 0.895], ["O", 0.0333, 0.8316, 0.9319], ["O", 0.8231, 0.3005, 0.8925], ["Be", 0.6304, 0.9453, 0.3956], ["O", 0.9286, 0.316, 0.4292], ["Be", 0.072, 0.2331, 0.7847], ["Be", 0.1672, 0.9772, 0.5138], ["Be", 0.926, 0.4607, 0.4021], ["Be", 0.1796, 0.3262, 0.3422], ["Be", 0.6429, 0.6633, 0.0347], ["O", 0.6623, 0.3641, 0.4853], ["Be", 0.3382, 0.7164, 0.3273], ["O", 0.507, 0.9743, 0.4541], ["O", 0.8429, 0.883, 0.1027], ["O", 0.0833, 0.9317, 0.2762], ["O", 0.5567, 0.4408, 0.2723], ["O", 0.1463, 0.1898, 0.2729], ["O", 0.9888, 0.7384, 0.671], ["O", 0.4145, 0.8252, 0.2667], ["Be", 0.4559, 0.1046, 0.4089], ["Be", 0.1761, 0.8991, 0.9479], ["O", 0.1975, 0.7101, 0.31], ["O", 0.4428, 0.2094, 0.8463], ["Hf", 0.0058, 0.9083, 0.7495], ["O", 0.4951, 0.4603, 0.9892], ["Be", 0.0583, 0.0787, 0.3306], ["O", 0.1047, 0.6446, 0.0772], ["O", 0.3593, 0.6335, 0.0827], ["O", 0.3227, 0.7488, 0.6815], ["O", 0.6248, 0.6568, 0.8904], ["O", 0.0912, 0.5924, 0.8584], ["O", 0.9101, 0.0145, 0.8906], ["O", 0.8387, 0.9472, 0.6612], ["O", 0.2916, 0.1809, 0.0936], ["O", 0.9891, 0.4377, 0.0331], ["Be", 0.8392, 0.1992, 0.3695], ["O", 0.3777, 0.0005, 0.6933], ["Be", 0.1264, 0.9721, 0.1519], ["O", 0.5933, 0.581, 0.554], ["Be", 0.5698, 0.7959, 0.2476], ["Be", 0.7494, 0.8315, 0.6065], ["Hf", 0.1425, 0.2899, 0.0945], ["O", 0.946, 0.2631, 0.1344], ["O", 0.8673, 0.4774, 0.2703], ["O", 0.1778, 0.3352, 0.49], ["Be", 0.7305, 0.2647, 0.5571], ["O", 0.7241, 0.2481, 0.2935], ["O", 0.0576, 0.2301, 0.9306], ["O", 0.2771, 0.9007, 0.4663], ["O", 0.599, 0.689, 0.3427], ["O", 0.315, 0.3363, 0.2785], ["Hf", 0.6956, 0.6019, 0.7075], ["Be", 0.2976, 0.19, 0.2471], ["Be", 0.9124, 0.1234, 0.1574], ["O", 0.7523, 0.276, 0.6944], ["Be", 0.607, 0.797, 0.8387], ["O", 0.4744, 0.0023, 0.0435], ["Be", 0.262, 0.4141, 0.5814], ["Be", 0.4203, 0.3, 0.5587], ["Be", 0.9554, 0.4098, 0.1798], ["O", 0.7846, 0.7014, 0.5424], ["O", 0.6908, 0.5614, 0.1151], ["O", 0.5934, 0.4593, 0.7768], ["Be", 0.3316, 0.2515, 0.7615], ["Be", 0.8541, 0.3648, 0.7635], ["Hf", 0.6033, 0.3141, 0.8978], ["O", 0.6442, 0.3188, 0.0767], ["Be", 0.5585, 0.4527, 0.519], ["O", 0.4632, 0.175, 0.526], ["Be", 0.7189, 0.232, 0.1558], ["Hf", 0.3928, 0.8112, 0.0559], ["Hf", 0.2154, 0.5655, 0.1919], ["O", 0.0837, 0.0792, 0.4732], ["Be", 0.1095, 0.812, 0.3541], ["Be", 0.1146, 0.7082, 0.9442], ["O", 0.9695, 0.5543, 0.503], ["O", 0.6533, 0.7842, 0.702], ["Hf", 0.6781, 0.9647, 0.0715], ["Be", 0.3539, 0.7475, 0.8214], ["O", 0.1534, 0.011, 0.8652], ["O", 0.3568, 0.3508, 0.6706], ["O", 0.2502, 0.7797, 0.9216]]}, "structure_after_r2scan": {"lattice_angstrom": [[10.553, -0.111, -0.027], [-0.111, 11.081, 0.005], [-0.027, 0.005, 10.91]], "sites_fractional": [["O", 0.5832, 0.7772, 0.0959], ["Be", 0.3569, 0.0527, 0.1146], ["Be", 0.9438, 0.7058, 0.5235], ["Hf", 0.8757, 0.8751, 0.2995], ["O", 0.4224, 0.4141, 0.476], ["O", 0.9087, 0.0891, 0.3016], ["O", 0.2327, 0.4474, 0.0246], ["O", 0.1073, 0.4165, 0.2467], ["Be", 0.2877, 0.8739, 0.6161], ["O", 0.7954, 0.1497, 0.5132], ["Be", 0.4145, 0.4212, 0.3322], ["O", 0.6553, 0.9189, 0.2594], ["O", 0.7673, 0.1154, 0.1113], ["Be", 0.2198, 0.0469, 0.7311], ["O", 0.4615, 0.8359, 0.8711], ["O", 0.0113, 0.8253, 0.4535], ["Hf", 0.0372, 0.5473, 0.6856], ["Hf", 0.0395, 0.2335, 0.558], ["Be", 0.9393, 0.9269, 0.01], ["O", 0.7527, 0.9164, 0.4608], ["O", 0.0125, 0.3558, 0.7124], ["O", 0.3744, 0.0672, 0.2822], ["Be", 0.0884, 0.5238, 0.9831], ["O", 0.9675, 0.1392, 0.7154], ["O", 0.1975, 0.1884, 0.7229], ["Be", 0.4846, 0.0483, 0.5914], ["O", 0.8481, 0.5085, 0.7304], ["O", 0.6043, 0.0495, 0.6826], ["Be", 0.0431, 0.0871, 0.9373], ["Be", 0.3719, 0.9258, 0.3625], ["Be", 0.5307, 0.5778, 0.2973], ["Be", 0.3126, 0.6132, 0.7019], ["O", 0.6512, 0.1366, 0.9035], ["Hf", 0.4999, 0.0298, 0.8386], ["Be", 0.5221, 0.5512, 0.8692], ["O", 0.2228, 0.5301, 0.6315], ["Be", 0.9244, 0.319, 0.9928], ["Be", 0.8066, 0.5892, 0.2174], ["O", 0.247, 0.9363, 0.0866], ["Be", 0.3589, 0.5261, 0.982], ["O", 0.0263, 0.0445, 0.0783], ["O", 0.8525, 0.7102, 0.2719], ["Be", 0.6712, 0.6644, 0.4629], ["Be", 0.6586, 0.3575, 0.3491], ["Be", 0.6024, 0.4515, 0.1134], ["O", 0.3833, 0.5751, 0.3096], ["O", 0.3817, 0.5989, 0.8349], ["Hf", 0.7803, 0.0974, 0.7717], ["O", 0.1471, 0.9358, 0.65], ["Be", 0.8145, 0.0178, 0.5357], ["O", 0.6727, 0.9224, 0.8891], ["O", 0.0281, 0.831, 0.9396], ["O", 0.8167, 0.3233, 0.8986], ["Be", 0.6296, 0.9432, 0.3939], ["O", 0.9309, 0.3178, 0.436], ["Be", 0.0666, 0.2352, 0.7857], ["Be", 0.1126, 0.9418, 0.5093], ["Be", 0.9315, 0.4614, 0.4069], ["Be", 0.1839, 0.3221, 0.3431], ["Be", 0.6501, 0.6666, 0.0339], ["O", 0.6592, 0.3626, 0.4915], ["Be", 0.3411, 0.7087, 0.3247], ["O", 0.4996, 0.9695, 0.4496], ["O", 0.8444, 0.8869, 0.108], ["O", 0.0806, 0.9316, 0.2748], ["O", 0.5626, 0.4423, 0.2753], ["O", 0.1459, 0.1879, 0.2786], ["O", 0.9859, 0.7318, 0.6791], ["O", 0.4153, 0.8199, 0.2673], ["Be", 0.4542, 0.0967, 0.3973], ["Be", 0.1761, 0.9006, 0.9505], ["O", 0.196, 0.7075, 0.308], ["O", 0.4371, 0.2057, 0.8451], ["Hf", 0.0006, 0.8972, 0.7592], ["O", 0.5001, 0.4685, 0.9897], ["Be", 0.0562, 0.0815, 0.3345], ["O", 0.0997, 0.6436, 0.0748], ["O", 0.3588, 0.6365, 0.0817], ["O", 0.3179, 0.7516, 0.6788], ["O", 0.6337, 0.6639, 0.8899], ["O", 0.0901, 0.5925, 0.8582], ["O", 0.9077, 0.0132, 0.8931], ["O", 0.8408, 0.9455, 0.6595], ["O", 0.2903, 0.1741, 0.0947], ["O", 0.9902, 0.4379, 0.0388], ["Be", 0.8362, 0.2, 0.3742], ["O", 0.3669, 0.0006, 0.6861], ["Be", 0.1256, 0.9755, 0.1522], ["O", 0.5936, 0.5813, 0.5508], ["Be", 0.5738, 0.7942, 0.2451], ["Be", 0.7492, 0.8335, 0.6012], ["Hf", 0.1472, 0.29, 0.0948], ["O", 0.945, 0.264, 0.1364], ["O", 0.8687, 0.477, 0.2753], ["O", 0.1851, 0.3327, 0.4887], ["Be", 0.7247, 0.2632, 0.5648], ["O", 0.7186, 0.247, 0.2977], ["O", 0.0581, 0.2312, 0.931], ["O", 0.255, 0.8905, 0.4545], ["O", 0.607, 0.6884, 0.3385], ["O", 0.3227, 0.3268, 0.2766], ["Hf", 0.6977, 0.6069, 0.7062], ["Be", 0.2969, 0.1873, 0.2459], ["Be", 0.9095, 0.1265, 0.1594], ["O", 0.7405, 0.2718, 0.704], ["Be", 0.61, 0.8027, 0.8348], ["O", 0.4769, 0.0002, 0.0473], ["Be", 0.281, 0.4167, 0.5715], ["Be", 0.4195, 0.2921, 0.5497], ["Be", 0.9564, 0.4075, 0.1845], ["O", 0.7896, 0.7078, 0.539], ["O", 0.6984, 0.5678, 0.1176], ["O", 0.5941, 0.466, 0.7763], ["Be", 0.3302, 0.2477, 0.7561], ["Be", 0.8508, 0.3664, 0.763], ["Hf", 0.6116, 0.3173, 0.8944], ["O", 0.643, 0.3209, 0.0774], ["Be", 0.5558, 0.4527, 0.5248], ["O", 0.4564, 0.1692, 0.5123], ["Be", 0.7125, 0.2331, 0.1592], ["Hf", 0.3918, 0.8113, 0.0538], ["Hf", 0.2102, 0.5678, 0.1907], ["O", 0.0691, 0.0722, 0.4783], ["Be", 0.1361, 0.8219, 0.3634], ["Be", 0.1093, 0.708, 0.9453], ["O", 0.9775, 0.5625, 0.5011], ["O", 0.6522, 0.7864, 0.698], ["Hf", 0.677, 0.9666, 0.0691], ["Be", 0.352, 0.7509, 0.8189], ["O", 0.154, 0.009, 0.8633], ["O", 0.3669, 0.3427, 0.6666], ["O", 0.2464, 0.7816, 0.9195]]}, "run_times": ["r²SCAN and HSE06 on the channel's crystal in our DFT code (4 atoms): 11 s on 16 vCPUs (Intel Xeon).", "melt, quench and vibrations of the glass with PET-MAD, 6 runs (132 atoms): 2,787 to 2,950 s each on 4 vCPUs (AMD EPYC).", "r²SCAN relaxation of the glass in our DFT code, 6 runs (132 atoms): 144 to 952 s each on 16 vCPUs (AMD EPYC, Intel Xeon).", "levels of the glass in our DFT code, once with HSE06 and twice with dielectric-dependent PBE0, 6 runs (132 atoms): 293 to 838 s each on 16 vCPUs (AMD EPYC, Intel Xeon).", "melt and quench of the insulator on the channel with PET-MAD, 10 runs (320 atoms): 1,112 to 2,140 s each on 16 vCPUs (AMD EPYC, Intel Xeon).", "r²SCAN relaxation of the stack in our DFT code, 10 runs (410 atoms): 346 to 1,168 s each on 16 vCPUs (AMD EPYC, Intel Xeon)."]}